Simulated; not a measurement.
{"series": "Quadrupole couplings: single H atoms in oxygen vacancies in amorphous In–Ga–Zn oxides with In:Zn = 3:1", "what_changes": "Ga's share of the cations, and the rate of cooling where the members' names differ in it", "about": "These values are gathered from the members' own records, and the series may have further members that aren't given here. A pair of members is compared in the methods that have both. The methods disagree on it if two put it in opposite orders, each by more than any stated margin, and it's otherwise too close to tell if one is within that margin. Signs are counted likewise. A percentage is null where the mean size is within the margin. Agreement between methods doesn't show that they're right.", "quantities": [{"quantity": "the mean over a film of the size of ²H's C_Q at an H on metal at charge +1, in MHz", "methods_and_checks": ["Plane-wave PAW DFT in VASP 6.6.1, with the potentials In_d, Ga_d_GW, Zn, O and H, at 450 eV, in a periodic amorphous cell of about 72 metal atoms, made self-consistent at the one k-point (¼, ¼, ¼). Each run begins with a rough one in PBEsol, which in a charged cell gives a BRMIX warning, as it starts from neutral atoms. Every run is a single point at a structure that r²SCAN relaxed in our DFT code, in a cell that a learned potential had quenched. A defect's structure is a minimum from a search about one site. It needn't be the lowest there, nor its charge the stable one. The cell has one defect for about 100 O, and a uniform background cancels any charge. Its O are matched to the perfect film's by the least movement, which also names any vacant site, and a distance from the defect is from the nearest of that site and its H. r²SCAN and LAK are meta-GGAs, and HSE06 is a screened hybrid. A quadrupole coupling, as NMR sees it, is C_Q = eQV_zz/h, where V_zz is the largest principal value in size of the electric field gradient at the nucleus, with the atoms at rest and no spin. η is that tensor's asymmetry, from 0 to 1, and near 1 the sign of C_Q means little. Q is 2.85783 for ²H, −25.58 for ¹⁷O, 772 for ¹¹⁵In, 107 for ⁷¹Ga and 122 for ⁶⁷Zn, in mb (Pyykkö, Mol. Phys. 116, 1328, 2018), the last good to 8%. The cores are frozen, so their polarisation is left out. The atoms described are any H, any hydroxyl's O, the nearest metal to any H on metal and, where electrons are trapped, the nearby metal or pair of metals whose spheres gain most s electrons in r²SCAN. Beside an H, those must also match the metals that hold the electrons in our DFT code. If that leaves no O or no metal, the most changed one is added, which is that within 4 Å whose 1s level the defect moves most, up or down. In, Ga and Zn count as bonded to O within 2.65, 2.35 and 2.5 Å, and to H within 2.45, 2.2 and 2.25, and H to O within 1.3. Against PySCF's r²SCAN with all electrons in 11 small molecules, the gradients at In, Ga and Zn were on average 10 to 12% too small with the usual potentials, and 2 to 4% with semicore ones, which free the next s and p shells. With either they were about 4% too small at O, and 3% too large at H. In four cells of amorphous InGaZnO₄, semicore potentials raised In's by 10%, Ga's by 9% and Zn's by 4%. No value here is corrected for that. In five defects' cells with the usual potentials, a cutoff of 600 eV or four k-points moved an element's in r²SCAN by under 1% on average. No larger cell was tried, and no second code has repeated a film. Against seven measured couplings of Zn, Ga and O in crystalline oxides and hydroxides, r²SCAN's median miss was 20%, which misses our bar of 15%, LAK's 20% and HSE06's 18%. r²SCAN's were 20 to 26% too small at three Ga, 43% at the one Zn, and up to 17% too large at three O. With semicore potentials, which we tried afterwards, its median miss was 18%. We found none at In or H, or in a film. Sites with no such form, which can be most of them, give no value. Two sites that lead to one form count once, and a quantity is over those that have it in all its methods. The methods share their atoms, so they can agree on a difference that is only the sample's scatter."], "members": [{"member": "In:Ga:Zn = 3:1:1, cooled at 10 K/ps", "note": "Over 24 values, with a standard error of about 0.004. In 4, the form leaves a lasting rearrangement of the film.", "r²SCAN": 0.052, "LAK": 0.054, "HSE06": 0.053}, {"member": "In:Ga:Zn = 3:2:1, cooled at 10 K/ps", "note": "Over 25 values, with a standard error of about 0.004. In 5, the form leaves a lasting rearrangement of the film. In 2, the form lies over another that a wider search found at its site.", "r²SCAN": 0.055, "LAK": 0.057, "HSE06": 0.056}], "agreement": {"margin": 0.006, "all methods": {"on_each_member's_sign": {"agree": 2, "disagree": 0}, "on_each_pair's_order": {"agree": 0, "disagree": 0, "too_close_to_tell": 1}}, "LAK against r²SCAN": {"on_each_member's_sign": {"agree": 2, "disagree": 0}, "on_each_pair's_order": {"agree": 0, "disagree": 0, "too_close_to_tell": 1}, "mean_difference": 0.002, "mean_absolute_difference_as_percent_of_the_mean_size": 3.7, "mean_absolute_difference_in_changes_between_members_as_percent_of_their_mean_size": null}, "HSE06 against r²SCAN": {"on_each_member's_sign": {"agree": 2, "disagree": 0}, "on_each_pair's_order": {"agree": 0, "disagree": 0, "too_close_to_tell": 1}, "mean_difference": 0.001, "mean_absolute_difference_as_percent_of_the_mean_size": 1.9, "mean_absolute_difference_in_changes_between_members_as_percent_of_their_mean_size": null}}}, {"quantity": "the mean over a film of the size of ²H's C_Q at an H on metal at charge −1 (with two electrons trapped on metals), in MHz", "methods_and_checks": ["Plane-wave PAW DFT in VASP 6.6.1, with the potentials In_d, Ga_d_GW, Zn, O and H, at 450 eV, in a periodic amorphous cell of about 72 metal atoms, made self-consistent at the one k-point (¼, ¼, ¼). Each run begins with a rough one in PBEsol, which in a charged cell gives a BRMIX warning, as it starts from neutral atoms. Every run is a single point at a structure that r²SCAN relaxed in our DFT code, in a cell that a learned potential had quenched. A defect's structure is a minimum from a search about one site. It needn't be the lowest there, nor its charge the stable one. The cell has one defect for about 100 O, and a uniform background cancels any charge. Its O are matched to the perfect film's by the least movement, which also names any vacant site, and a distance from the defect is from the nearest of that site and its H. r²SCAN and LAK are meta-GGAs, and HSE06 is a screened hybrid. A quadrupole coupling, as NMR sees it, is C_Q = eQV_zz/h, where V_zz is the largest principal value in size of the electric field gradient at the nucleus, with the atoms at rest and no spin. η is that tensor's asymmetry, from 0 to 1, and near 1 the sign of C_Q means little. Q is 2.85783 for ²H, −25.58 for ¹⁷O, 772 for ¹¹⁵In, 107 for ⁷¹Ga and 122 for ⁶⁷Zn, in mb (Pyykkö, Mol. Phys. 116, 1328, 2018), the last good to 8%. The cores are frozen, so their polarisation is left out. The atoms described are any H, any hydroxyl's O, the nearest metal to any H on metal and, where electrons are trapped, the nearby metal or pair of metals whose spheres gain most s electrons in r²SCAN. Beside an H, those must also match the metals that hold the electrons in our DFT code. If that leaves no O or no metal, the most changed one is added, which is that within 4 Å whose 1s level the defect moves most, up or down. In, Ga and Zn count as bonded to O within 2.65, 2.35 and 2.5 Å, and to H within 2.45, 2.2 and 2.25, and H to O within 1.3. Against PySCF's r²SCAN with all electrons in 11 small molecules, the gradients at In, Ga and Zn were on average 10 to 12% too small with the usual potentials, and 2 to 4% with semicore ones, which free the next s and p shells. With either they were about 4% too small at O, and 3% too large at H. In four cells of amorphous InGaZnO₄, semicore potentials raised In's by 10%, Ga's by 9% and Zn's by 4%. No value here is corrected for that. In five defects' cells with the usual potentials, a cutoff of 600 eV or four k-points moved an element's in r²SCAN by under 1% on average. No larger cell was tried, and no second code has repeated a film. Against seven measured couplings of Zn, Ga and O in crystalline oxides and hydroxides, r²SCAN's median miss was 20%, which misses our bar of 15%, LAK's 20% and HSE06's 18%. r²SCAN's were 20 to 26% too small at three Ga, 43% at the one Zn, and up to 17% too large at three O. With semicore potentials, which we tried afterwards, its median miss was 18%. We found none at In or H, or in a film. Sites with no such form, which can be most of them, give no value. Two sites that lead to one form count once, and a quantity is over those that have it in all its methods. The methods share their atoms, so they can agree on a difference that is only the sample's scatter."], "members": [{"member": "In:Ga:Zn = 3:1:1, cooled at 10 K/ps", "note": "Over 30 values, with a standard error of about 0.003. In 23, the form is shallow in r²SCAN, and may ionise in a larger cell. In 30, the form is of a sort that in HSE06 is almost never as stable as charge +1, except in Ga-rich films with no In. In 17, the form lies over another that a wider search found at its site. In 4, the form leaves a lasting rearrangement of the film. In 1, the form relaxes to another structure in HSE06.", "r²SCAN": 0.06, "LAK": 0.062, "HSE06": 0.061}, {"member": "In:Ga:Zn = 3:2:1, cooled at 10 K/ps", "note": "Over 32 values, with a standard error of about 0.003. In 22, the form is shallow in r²SCAN, and may ionise in a larger cell. In 14, the form lies over another that a wider search found at its site. In 32, the form is of a sort that in HSE06 is almost never as stable as charge +1, except in Ga-rich films with no In. In 9, the form leaves a lasting rearrangement of the film.", "r²SCAN": 0.064, "LAK": 0.066, "HSE06": 0.066}], "agreement": {"margin": 0.005, "all methods": {"on_each_member's_sign": {"agree": 2, "disagree": 0}, "on_each_pair's_order": {"agree": 0, "disagree": 0, "too_close_to_tell": 1}}, "LAK against r²SCAN": {"on_each_member's_sign": {"agree": 2, "disagree": 0}, "on_each_pair's_order": {"agree": 0, "disagree": 0, "too_close_to_tell": 1}, "mean_difference": 0.002, "mean_absolute_difference_as_percent_of_the_mean_size": 3.2, "mean_absolute_difference_in_changes_between_members_as_percent_of_their_mean_size": null}, "HSE06 against r²SCAN": {"on_each_member's_sign": {"agree": 2, "disagree": 0}, "on_each_pair's_order": {"agree": 0, "disagree": 0, "too_close_to_tell": 1}, "mean_difference": 0.0015, "mean_absolute_difference_as_percent_of_the_mean_size": 2.4, "mean_absolute_difference_in_changes_between_members_as_percent_of_their_mean_size": null}}}, {"quantity": "the mean over a film of the size of ¹¹⁵In's C_Q at a metal with a share of the trapped electrons at charge −1 (with two electrons trapped on metals), in MHz", "methods_and_checks": ["Plane-wave PAW DFT in VASP 6.6.1, with the potentials In_d, Ga_d_GW, Zn, O and H, at 450 eV, in a periodic amorphous cell of about 72 metal atoms, made self-consistent at the one k-point (¼, ¼, ¼). Each run begins with a rough one in PBEsol, which in a charged cell gives a BRMIX warning, as it starts from neutral atoms. Every run is a single point at a structure that r²SCAN relaxed in our DFT code, in a cell that a learned potential had quenched. A defect's structure is a minimum from a search about one site. It needn't be the lowest there, nor its charge the stable one. The cell has one defect for about 100 O, and a uniform background cancels any charge. Its O are matched to the perfect film's by the least movement, which also names any vacant site, and a distance from the defect is from the nearest of that site and its H. r²SCAN and LAK are meta-GGAs, and HSE06 is a screened hybrid. A quadrupole coupling, as NMR sees it, is C_Q = eQV_zz/h, where V_zz is the largest principal value in size of the electric field gradient at the nucleus, with the atoms at rest and no spin. η is that tensor's asymmetry, from 0 to 1, and near 1 the sign of C_Q means little. Q is 2.85783 for ²H, −25.58 for ¹⁷O, 772 for ¹¹⁵In, 107 for ⁷¹Ga and 122 for ⁶⁷Zn, in mb (Pyykkö, Mol. Phys. 116, 1328, 2018), the last good to 8%. The cores are frozen, so their polarisation is left out. The atoms described are any H, any hydroxyl's O, the nearest metal to any H on metal and, where electrons are trapped, the nearby metal or pair of metals whose spheres gain most s electrons in r²SCAN. Beside an H, those must also match the metals that hold the electrons in our DFT code. If that leaves no O or no metal, the most changed one is added, which is that within 4 Å whose 1s level the defect moves most, up or down. In, Ga and Zn count as bonded to O within 2.65, 2.35 and 2.5 Å, and to H within 2.45, 2.2 and 2.25, and H to O within 1.3. Against PySCF's r²SCAN with all electrons in 11 small molecules, the gradients at In, Ga and Zn were on average 10 to 12% too small with the usual potentials, and 2 to 4% with semicore ones, which free the next s and p shells. With either they were about 4% too small at O, and 3% too large at H. In four cells of amorphous InGaZnO₄, semicore potentials raised In's by 10%, Ga's by 9% and Zn's by 4%. No value here is corrected for that. In five defects' cells with the usual potentials, a cutoff of 600 eV or four k-points moved an element's in r²SCAN by under 1% on average. No larger cell was tried, and no second code has repeated a film. Against seven measured couplings of Zn, Ga and O in crystalline oxides and hydroxides, r²SCAN's median miss was 20%, which misses our bar of 15%, LAK's 20% and HSE06's 18%. r²SCAN's were 20 to 26% too small at three Ga, 43% at the one Zn, and up to 17% too large at three O. With semicore potentials, which we tried afterwards, its median miss was 18%. We found none at In or H, or in a film. Sites with no such form, which can be most of them, give no value. Two sites that lead to one form count once, and a quantity is over those that have it in all its methods. The methods share their atoms, so they can agree on a difference that is only the sample's scatter."], "members": [{"member": "In:Ga:Zn = 3:1:1, cooled at 10 K/ps", "note": "Over 33 values, with a standard error of about 16. In 24, the form is shallow in r²SCAN, and may ionise in a larger cell. In 33, the form is of a sort that in HSE06 is almost never as stable as charge +1, except in Ga-rich films with no In. In 17, the form lies over another that a wider search found at its site. In 4, the form leaves a lasting rearrangement of the film.", "r²SCAN": 269.0, "LAK": 277.0, "HSE06": 286.0}, {"member": "In:Ga:Zn = 3:2:1, cooled at 10 K/ps", "note": "Over 39 values, with a standard error of about 13. In 28, the form is shallow in r²SCAN, and may ionise in a larger cell. In 18, the form lies over another that a wider search found at its site. In 39, the form is of a sort that in HSE06 is almost never as stable as charge +1, except in Ga-rich films with no In. In 10, the form leaves a lasting rearrangement of the film.", "r²SCAN": 249.0, "LAK": 257.0, "HSE06": 265.0}], "agreement": {"margin": 22.0, "all methods": {"on_each_member's_sign": {"agree": 2, "disagree": 0}, "on_each_pair's_order": {"agree": 0, "disagree": 0, "too_close_to_tell": 1}}, "LAK against r²SCAN": {"on_each_member's_sign": {"agree": 2, "disagree": 0}, "on_each_pair's_order": {"agree": 0, "disagree": 0, "too_close_to_tell": 1}, "mean_difference": 8.0, "mean_absolute_difference_as_percent_of_the_mean_size": 3.1, "mean_absolute_difference_in_changes_between_members_as_percent_of_their_mean_size": null}, "HSE06 against r²SCAN": {"on_each_member's_sign": {"agree": 2, "disagree": 0}, "on_each_pair's_order": {"agree": 0, "disagree": 0, "too_close_to_tell": 1}, "mean_difference": 16.5, "mean_absolute_difference_as_percent_of_the_mean_size": 6.4, "mean_absolute_difference_in_changes_between_members_as_percent_of_their_mean_size": null}}}, {"quantity": "the mean over a film of the size of ¹¹⁵In's C_Q at the nearest metal to an H on metal at charge +1, in MHz", "methods_and_checks": ["Plane-wave PAW DFT in VASP 6.6.1, with the potentials In_d, Ga_d_GW, Zn, O and H, at 450 eV, in a periodic amorphous cell of about 72 metal atoms, made self-consistent at the one k-point (¼, ¼, ¼). Each run begins with a rough one in PBEsol, which in a charged cell gives a BRMIX warning, as it starts from neutral atoms. Every run is a single point at a structure that r²SCAN relaxed in our DFT code, in a cell that a learned potential had quenched. A defect's structure is a minimum from a search about one site. It needn't be the lowest there, nor its charge the stable one. The cell has one defect for about 100 O, and a uniform background cancels any charge. Its O are matched to the perfect film's by the least movement, which also names any vacant site, and a distance from the defect is from the nearest of that site and its H. r²SCAN and LAK are meta-GGAs, and HSE06 is a screened hybrid. A quadrupole coupling, as NMR sees it, is C_Q = eQV_zz/h, where V_zz is the largest principal value in size of the electric field gradient at the nucleus, with the atoms at rest and no spin. η is that tensor's asymmetry, from 0 to 1, and near 1 the sign of C_Q means little. Q is 2.85783 for ²H, −25.58 for ¹⁷O, 772 for ¹¹⁵In, 107 for ⁷¹Ga and 122 for ⁶⁷Zn, in mb (Pyykkö, Mol. Phys. 116, 1328, 2018), the last good to 8%. The cores are frozen, so their polarisation is left out. The atoms described are any H, any hydroxyl's O, the nearest metal to any H on metal and, where electrons are trapped, the nearby metal or pair of metals whose spheres gain most s electrons in r²SCAN. Beside an H, those must also match the metals that hold the electrons in our DFT code. If that leaves no O or no metal, the most changed one is added, which is that within 4 Å whose 1s level the defect moves most, up or down. In, Ga and Zn count as bonded to O within 2.65, 2.35 and 2.5 Å, and to H within 2.45, 2.2 and 2.25, and H to O within 1.3. Against PySCF's r²SCAN with all electrons in 11 small molecules, the gradients at In, Ga and Zn were on average 10 to 12% too small with the usual potentials, and 2 to 4% with semicore ones, which free the next s and p shells. With either they were about 4% too small at O, and 3% too large at H. In four cells of amorphous InGaZnO₄, semicore potentials raised In's by 10%, Ga's by 9% and Zn's by 4%. No value here is corrected for that. In five defects' cells with the usual potentials, a cutoff of 600 eV or four k-points moved an element's in r²SCAN by under 1% on average. No larger cell was tried, and no second code has repeated a film. Against seven measured couplings of Zn, Ga and O in crystalline oxides and hydroxides, r²SCAN's median miss was 20%, which misses our bar of 15%, LAK's 20% and HSE06's 18%. r²SCAN's were 20 to 26% too small at three Ga, 43% at the one Zn, and up to 17% too large at three O. With semicore potentials, which we tried afterwards, its median miss was 18%. We found none at In or H, or in a film. Sites with no such form, which can be most of them, give no value. Two sites that lead to one form count once, and a quantity is over those that have it in all its methods. The methods share their atoms, so they can agree on a difference that is only the sample's scatter."], "members": [{"member": "In:Ga:Zn = 3:1:1, cooled at 10 K/ps", "note": "Over 10 values, with a standard error of about 31. In 3, the form leaves a lasting rearrangement of the film.", "r²SCAN": 199.0, "LAK": 197.0, "HSE06": 211.0}, {"member": "In:Ga:Zn = 3:2:1, cooled at 10 K/ps", "note": "Over 10 values, with a standard error of about 31. In 1, the form leaves a lasting rearrangement of the film.", "r²SCAN": 213.0, "LAK": 212.0, "HSE06": 224.0}], "agreement": {"margin": 44.0, "all methods": {"on_each_member's_sign": {"agree": 2, "disagree": 0}, "on_each_pair's_order": {"agree": 0, "disagree": 0, "too_close_to_tell": 1}}, "LAK against r²SCAN": {"on_each_member's_sign": {"agree": 2, "disagree": 0}, "on_each_pair's_order": {"agree": 0, "disagree": 0, "too_close_to_tell": 1}, "mean_difference": -1.5, "mean_absolute_difference_as_percent_of_the_mean_size": 0.7, "mean_absolute_difference_in_changes_between_members_as_percent_of_their_mean_size": null}, "HSE06 against r²SCAN": {"on_each_member's_sign": {"agree": 2, "disagree": 0}, "on_each_pair's_order": {"agree": 0, "disagree": 0, "too_close_to_tell": 1}, "mean_difference": 11.5, "mean_absolute_difference_as_percent_of_the_mean_size": 5.6, "mean_absolute_difference_in_changes_between_members_as_percent_of_their_mean_size": null}}}, {"quantity": "the mean over a film of the size of ¹¹⁵In's C_Q at the nearest metal to an H on metal at charge −1 (with two electrons trapped on metals), in MHz", "methods_and_checks": ["Plane-wave PAW DFT in VASP 6.6.1, with the potentials In_d, Ga_d_GW, Zn, O and H, at 450 eV, in a periodic amorphous cell of about 72 metal atoms, made self-consistent at the one k-point (¼, ¼, ¼). Each run begins with a rough one in PBEsol, which in a charged cell gives a BRMIX warning, as it starts from neutral atoms. Every run is a single point at a structure that r²SCAN relaxed in our DFT code, in a cell that a learned potential had quenched. A defect's structure is a minimum from a search about one site. It needn't be the lowest there, nor its charge the stable one. The cell has one defect for about 100 O, and a uniform background cancels any charge. Its O are matched to the perfect film's by the least movement, which also names any vacant site, and a distance from the defect is from the nearest of that site and its H. r²SCAN and LAK are meta-GGAs, and HSE06 is a screened hybrid. A quadrupole coupling, as NMR sees it, is C_Q = eQV_zz/h, where V_zz is the largest principal value in size of the electric field gradient at the nucleus, with the atoms at rest and no spin. η is that tensor's asymmetry, from 0 to 1, and near 1 the sign of C_Q means little. Q is 2.85783 for ²H, −25.58 for ¹⁷O, 772 for ¹¹⁵In, 107 for ⁷¹Ga and 122 for ⁶⁷Zn, in mb (Pyykkö, Mol. Phys. 116, 1328, 2018), the last good to 8%. The cores are frozen, so their polarisation is left out. The atoms described are any H, any hydroxyl's O, the nearest metal to any H on metal and, where electrons are trapped, the nearby metal or pair of metals whose spheres gain most s electrons in r²SCAN. Beside an H, those must also match the metals that hold the electrons in our DFT code. If that leaves no O or no metal, the most changed one is added, which is that within 4 Å whose 1s level the defect moves most, up or down. In, Ga and Zn count as bonded to O within 2.65, 2.35 and 2.5 Å, and to H within 2.45, 2.2 and 2.25, and H to O within 1.3. Against PySCF's r²SCAN with all electrons in 11 small molecules, the gradients at In, Ga and Zn were on average 10 to 12% too small with the usual potentials, and 2 to 4% with semicore ones, which free the next s and p shells. With either they were about 4% too small at O, and 3% too large at H. In four cells of amorphous InGaZnO₄, semicore potentials raised In's by 10%, Ga's by 9% and Zn's by 4%. No value here is corrected for that. In five defects' cells with the usual potentials, a cutoff of 600 eV or four k-points moved an element's in r²SCAN by under 1% on average. No larger cell was tried, and no second code has repeated a film. Against seven measured couplings of Zn, Ga and O in crystalline oxides and hydroxides, r²SCAN's median miss was 20%, which misses our bar of 15%, LAK's 20% and HSE06's 18%. r²SCAN's were 20 to 26% too small at three Ga, 43% at the one Zn, and up to 17% too large at three O. With semicore potentials, which we tried afterwards, its median miss was 18%. We found none at In or H, or in a film. Sites with no such form, which can be most of them, give no value. Two sites that lead to one form count once, and a quantity is over those that have it in all its methods. The methods share their atoms, so they can agree on a difference that is only the sample's scatter."], "members": [{"member": "In:Ga:Zn = 3:1:1, cooled at 10 K/ps", "note": "Over 11 values, with a standard error of about 23. In 9, the form is shallow in r²SCAN, and may ionise in a larger cell. In 11, the form is of a sort that in HSE06 is almost never as stable as charge +1, except in Ga-rich films with no In. In 6, the form lies over another that a wider search found at its site. In 1, the form leaves a lasting rearrangement of the film.", "r²SCAN": 285.0, "LAK": 284.0, "HSE06": 298.0}, {"member": "In:Ga:Zn = 3:2:1, cooled at 10 K/ps", "note": "Over 12 values, with a standard error of about 45. In 8, the form is shallow in r²SCAN, and may ionise in a larger cell. In 5, the form lies over another that a wider search found at its site. In 12, the form is of a sort that in HSE06 is almost never as stable as charge +1, except in Ga-rich films with no In. In 4, the form leaves a lasting rearrangement of the film.", "r²SCAN": 269.0, "LAK": 265.0, "HSE06": 281.0}], "agreement": {"margin": 63.0, "all methods": {"on_each_member's_sign": {"agree": 2, "disagree": 0}, "on_each_pair's_order": {"agree": 0, "disagree": 0, "too_close_to_tell": 1}}, "LAK against r²SCAN": {"on_each_member's_sign": {"agree": 2, "disagree": 0}, "on_each_pair's_order": {"agree": 0, "disagree": 0, "too_close_to_tell": 1}, "mean_difference": -2.5, "mean_absolute_difference_as_percent_of_the_mean_size": 0.9, "mean_absolute_difference_in_changes_between_members_as_percent_of_their_mean_size": null}, "HSE06 against r²SCAN": {"on_each_member's_sign": {"agree": 2, "disagree": 0}, "on_each_pair's_order": {"agree": 0, "disagree": 0, "too_close_to_tell": 1}, "mean_difference": 12.5, "mean_absolute_difference_as_percent_of_the_mean_size": 4.5, "mean_absolute_difference_in_changes_between_members_as_percent_of_their_mean_size": null}}}, {"quantity": "the mean over a film of the size of ¹⁷O's C_Q at the most changed O within 4 Å at charge +1, in MHz", "methods_and_checks": ["Plane-wave PAW DFT in VASP 6.6.1, with the potentials In_d, Ga_d_GW, Zn, O and H, at 450 eV, in a periodic amorphous cell of about 72 metal atoms, made self-consistent at the one k-point (¼, ¼, ¼). Each run begins with a rough one in PBEsol, which in a charged cell gives a BRMIX warning, as it starts from neutral atoms. Every run is a single point at a structure that r²SCAN relaxed in our DFT code, in a cell that a learned potential had quenched. A defect's structure is a minimum from a search about one site. It needn't be the lowest there, nor its charge the stable one. The cell has one defect for about 100 O, and a uniform background cancels any charge. Its O are matched to the perfect film's by the least movement, which also names any vacant site, and a distance from the defect is from the nearest of that site and its H. r²SCAN and LAK are meta-GGAs, and HSE06 is a screened hybrid. A quadrupole coupling, as NMR sees it, is C_Q = eQV_zz/h, where V_zz is the largest principal value in size of the electric field gradient at the nucleus, with the atoms at rest and no spin. η is that tensor's asymmetry, from 0 to 1, and near 1 the sign of C_Q means little. Q is 2.85783 for ²H, −25.58 for ¹⁷O, 772 for ¹¹⁵In, 107 for ⁷¹Ga and 122 for ⁶⁷Zn, in mb (Pyykkö, Mol. Phys. 116, 1328, 2018), the last good to 8%. The cores are frozen, so their polarisation is left out. The atoms described are any H, any hydroxyl's O, the nearest metal to any H on metal and, where electrons are trapped, the nearby metal or pair of metals whose spheres gain most s electrons in r²SCAN. Beside an H, those must also match the metals that hold the electrons in our DFT code. If that leaves no O or no metal, the most changed one is added, which is that within 4 Å whose 1s level the defect moves most, up or down. In, Ga and Zn count as bonded to O within 2.65, 2.35 and 2.5 Å, and to H within 2.45, 2.2 and 2.25, and H to O within 1.3. Against PySCF's r²SCAN with all electrons in 11 small molecules, the gradients at In, Ga and Zn were on average 10 to 12% too small with the usual potentials, and 2 to 4% with semicore ones, which free the next s and p shells. With either they were about 4% too small at O, and 3% too large at H. In four cells of amorphous InGaZnO₄, semicore potentials raised In's by 10%, Ga's by 9% and Zn's by 4%. No value here is corrected for that. In five defects' cells with the usual potentials, a cutoff of 600 eV or four k-points moved an element's in r²SCAN by under 1% on average. No larger cell was tried, and no second code has repeated a film. Against seven measured couplings of Zn, Ga and O in crystalline oxides and hydroxides, r²SCAN's median miss was 20%, which misses our bar of 15%, LAK's 20% and HSE06's 18%. r²SCAN's were 20 to 26% too small at three Ga, 43% at the one Zn, and up to 17% too large at three O. With semicore potentials, which we tried afterwards, its median miss was 18%. We found none at In or H, or in a film. Sites with no such form, which can be most of them, give no value. Two sites that lead to one form count once, and a quantity is over those that have it in all its methods. The methods share their atoms, so they can agree on a difference that is only the sample's scatter."], "members": [{"member": "In:Ga:Zn = 3:1:1, cooled at 10 K/ps", "note": "Over 24 values, with a standard error of about 0.26. In 4, the form leaves a lasting rearrangement of the film.", "r²SCAN": 3.32, "LAK": 3.09, "HSE06": 3.47}, {"member": "In:Ga:Zn = 3:2:1, cooled at 10 K/ps", "note": "Over 25 values, with a standard error of about 0.28. In 5, the form leaves a lasting rearrangement of the film. In 2, the form lies over another that a wider search found at its site.", "r²SCAN": 3.5, "LAK": 3.3, "HSE06": 3.63}], "agreement": {"margin": 0.39, "all methods": {"on_each_member's_sign": {"agree": 2, "disagree": 0}, "on_each_pair's_order": {"agree": 0, "disagree": 0, "too_close_to_tell": 1}}, "LAK against r²SCAN": {"on_each_member's_sign": {"agree": 2, "disagree": 0}, "on_each_pair's_order": {"agree": 0, "disagree": 0, "too_close_to_tell": 1}, "mean_difference": -0.215, "mean_absolute_difference_as_percent_of_the_mean_size": 6.3, "mean_absolute_difference_in_changes_between_members_as_percent_of_their_mean_size": null}, "HSE06 against r²SCAN": {"on_each_member's_sign": {"agree": 2, "disagree": 0}, "on_each_pair's_order": {"agree": 0, "disagree": 0, "too_close_to_tell": 1}, "mean_difference": 0.14, "mean_absolute_difference_as_percent_of_the_mean_size": 4.1, "mean_absolute_difference_in_changes_between_members_as_percent_of_their_mean_size": null}}}, {"quantity": "the mean over a film of the size of ¹⁷O's C_Q at the most changed O within 4 Å at charge −1 (with two electrons trapped on metals), in MHz", "methods_and_checks": ["Plane-wave PAW DFT in VASP 6.6.1, with the potentials In_d, Ga_d_GW, Zn, O and H, at 450 eV, in a periodic amorphous cell of about 72 metal atoms, made self-consistent at the one k-point (¼, ¼, ¼). Each run begins with a rough one in PBEsol, which in a charged cell gives a BRMIX warning, as it starts from neutral atoms. Every run is a single point at a structure that r²SCAN relaxed in our DFT code, in a cell that a learned potential had quenched. A defect's structure is a minimum from a search about one site. It needn't be the lowest there, nor its charge the stable one. The cell has one defect for about 100 O, and a uniform background cancels any charge. Its O are matched to the perfect film's by the least movement, which also names any vacant site, and a distance from the defect is from the nearest of that site and its H. r²SCAN and LAK are meta-GGAs, and HSE06 is a screened hybrid. A quadrupole coupling, as NMR sees it, is C_Q = eQV_zz/h, where V_zz is the largest principal value in size of the electric field gradient at the nucleus, with the atoms at rest and no spin. η is that tensor's asymmetry, from 0 to 1, and near 1 the sign of C_Q means little. Q is 2.85783 for ²H, −25.58 for ¹⁷O, 772 for ¹¹⁵In, 107 for ⁷¹Ga and 122 for ⁶⁷Zn, in mb (Pyykkö, Mol. Phys. 116, 1328, 2018), the last good to 8%. The cores are frozen, so their polarisation is left out. The atoms described are any H, any hydroxyl's O, the nearest metal to any H on metal and, where electrons are trapped, the nearby metal or pair of metals whose spheres gain most s electrons in r²SCAN. Beside an H, those must also match the metals that hold the electrons in our DFT code. If that leaves no O or no metal, the most changed one is added, which is that within 4 Å whose 1s level the defect moves most, up or down. In, Ga and Zn count as bonded to O within 2.65, 2.35 and 2.5 Å, and to H within 2.45, 2.2 and 2.25, and H to O within 1.3. Against PySCF's r²SCAN with all electrons in 11 small molecules, the gradients at In, Ga and Zn were on average 10 to 12% too small with the usual potentials, and 2 to 4% with semicore ones, which free the next s and p shells. With either they were about 4% too small at O, and 3% too large at H. In four cells of amorphous InGaZnO₄, semicore potentials raised In's by 10%, Ga's by 9% and Zn's by 4%. No value here is corrected for that. In five defects' cells with the usual potentials, a cutoff of 600 eV or four k-points moved an element's in r²SCAN by under 1% on average. No larger cell was tried, and no second code has repeated a film. Against seven measured couplings of Zn, Ga and O in crystalline oxides and hydroxides, r²SCAN's median miss was 20%, which misses our bar of 15%, LAK's 20% and HSE06's 18%. r²SCAN's were 20 to 26% too small at three Ga, 43% at the one Zn, and up to 17% too large at three O. With semicore potentials, which we tried afterwards, its median miss was 18%. We found none at In or H, or in a film. Sites with no such form, which can be most of them, give no value. Two sites that lead to one form count once, and a quantity is over those that have it in all its methods. The methods share their atoms, so they can agree on a difference that is only the sample's scatter."], "members": [{"member": "In:Ga:Zn = 3:1:1, cooled at 10 K/ps", "note": "Over 30 values, with a standard error of about 0.23. In 23, the form is shallow in r²SCAN, and may ionise in a larger cell. In 30, the form is of a sort that in HSE06 is almost never as stable as charge +1, except in Ga-rich films with no In. In 17, the form lies over another that a wider search found at its site. In 4, the form leaves a lasting rearrangement of the film. In 1, the form relaxes to another structure in HSE06.", "r²SCAN": 3.61, "LAK": 3.39, "HSE06": 3.8}, {"member": "In:Ga:Zn = 3:2:1, cooled at 10 K/ps", "note": "Over 32 values, with a standard error of about 0.23. In 22, the form is shallow in r²SCAN, and may ionise in a larger cell. In 14, the form lies over another that a wider search found at its site. In 32, the form is of a sort that in HSE06 is almost never as stable as charge +1, except in Ga-rich films with no In. In 9, the form leaves a lasting rearrangement of the film.", "r²SCAN": 3.89, "LAK": 3.66, "HSE06": 4.11}], "agreement": {"margin": 0.33, "all methods": {"on_each_member's_sign": {"agree": 2, "disagree": 0}, "on_each_pair's_order": {"agree": 0, "disagree": 0, "too_close_to_tell": 1}}, "LAK against r²SCAN": {"on_each_member's_sign": {"agree": 2, "disagree": 0}, "on_each_pair's_order": {"agree": 0, "disagree": 0, "too_close_to_tell": 1}, "mean_difference": -0.225, "mean_absolute_difference_as_percent_of_the_mean_size": 6.0, "mean_absolute_difference_in_changes_between_members_as_percent_of_their_mean_size": null}, "HSE06 against r²SCAN": {"on_each_member's_sign": {"agree": 2, "disagree": 0}, "on_each_pair's_order": {"agree": 0, "disagree": 0, "too_close_to_tell": 1}, "mean_difference": 0.205, "mean_absolute_difference_as_percent_of_the_mean_size": 5.5, "mean_absolute_difference_in_changes_between_members_as_percent_of_their_mean_size": null}}}, {"quantity": "the mean over a film of the size of ⁶⁷Zn's C_Q at the nearest metal to an H on metal at charge −1 (with two electrons trapped on metals), in MHz", "methods_and_checks": ["Plane-wave PAW DFT in VASP 6.6.1, with the potentials In_d, Ga_d_GW, Zn, O and H, at 450 eV, in a periodic amorphous cell of about 72 metal atoms, made self-consistent at the one k-point (¼, ¼, ¼). Each run begins with a rough one in PBEsol, which in a charged cell gives a BRMIX warning, as it starts from neutral atoms. Every run is a single point at a structure that r²SCAN relaxed in our DFT code, in a cell that a learned potential had quenched. A defect's structure is a minimum from a search about one site. It needn't be the lowest there, nor its charge the stable one. The cell has one defect for about 100 O, and a uniform background cancels any charge. Its O are matched to the perfect film's by the least movement, which also names any vacant site, and a distance from the defect is from the nearest of that site and its H. r²SCAN and LAK are meta-GGAs, and HSE06 is a screened hybrid. A quadrupole coupling, as NMR sees it, is C_Q = eQV_zz/h, where V_zz is the largest principal value in size of the electric field gradient at the nucleus, with the atoms at rest and no spin. η is that tensor's asymmetry, from 0 to 1, and near 1 the sign of C_Q means little. Q is 2.85783 for ²H, −25.58 for ¹⁷O, 772 for ¹¹⁵In, 107 for ⁷¹Ga and 122 for ⁶⁷Zn, in mb (Pyykkö, Mol. Phys. 116, 1328, 2018), the last good to 8%. The cores are frozen, so their polarisation is left out. The atoms described are any H, any hydroxyl's O, the nearest metal to any H on metal and, where electrons are trapped, the nearby metal or pair of metals whose spheres gain most s electrons in r²SCAN. Beside an H, those must also match the metals that hold the electrons in our DFT code. If that leaves no O or no metal, the most changed one is added, which is that within 4 Å whose 1s level the defect moves most, up or down. In, Ga and Zn count as bonded to O within 2.65, 2.35 and 2.5 Å, and to H within 2.45, 2.2 and 2.25, and H to O within 1.3. Against PySCF's r²SCAN with all electrons in 11 small molecules, the gradients at In, Ga and Zn were on average 10 to 12% too small with the usual potentials, and 2 to 4% with semicore ones, which free the next s and p shells. With either they were about 4% too small at O, and 3% too large at H. In four cells of amorphous InGaZnO₄, semicore potentials raised In's by 10%, Ga's by 9% and Zn's by 4%. No value here is corrected for that. In five defects' cells with the usual potentials, a cutoff of 600 eV or four k-points moved an element's in r²SCAN by under 1% on average. No larger cell was tried, and no second code has repeated a film. Against seven measured couplings of Zn, Ga and O in crystalline oxides and hydroxides, r²SCAN's median miss was 20%, which misses our bar of 15%, LAK's 20% and HSE06's 18%. r²SCAN's were 20 to 26% too small at three Ga, 43% at the one Zn, and up to 17% too large at three O. With semicore potentials, which we tried afterwards, its median miss was 18%. We found none at In or H, or in a film. Sites with no such form, which can be most of them, give no value. Two sites that lead to one form count once, and a quantity is over those that have it in all its methods. The methods share their atoms, so they can agree on a difference that is only the sample's scatter."], "members": [{"member": "In:Ga:Zn = 3:1:1, cooled at 10 K/ps", "note": "Over 14 values, with a standard error of about 1.6. In 14, the form is of a sort that in HSE06 is almost never as stable as charge +1, except in Ga-rich films with no In. In 11, the form is shallow in r²SCAN, and may ionise in a larger cell. In 7, the form lies over another that a wider search found at its site. In 2, the form leaves a lasting rearrangement of the film. In 1, the form relaxes to another structure in HSE06.", "r²SCAN": 18.3, "LAK": 18.6, "HSE06": 18.8}, {"member": "In:Ga:Zn = 3:2:1, cooled at 10 K/ps", "note": "Over 4 values, with a standard error of about 4.7. In 4, the form is of a sort that in HSE06 is almost never as stable as charge +1, except in Ga-rich films with no In. In 3, the form is shallow in r²SCAN, and may ionise in a larger cell. In 2, the form lies over another that a wider search found at its site. In 1, the form leaves a lasting rearrangement of the film.", "r²SCAN": 16.9, "LAK": 17.3, "HSE06": 17.3}], "agreement": {"margin": 6.7, "all methods": {"on_each_member's_sign": {"agree": 2, "disagree": 0}, "on_each_pair's_order": {"agree": 0, "disagree": 0, "too_close_to_tell": 1}}, "LAK against r²SCAN": {"on_each_member's_sign": {"agree": 2, "disagree": 0}, "on_each_pair's_order": {"agree": 0, "disagree": 0, "too_close_to_tell": 1}, "mean_difference": 0.35, "mean_absolute_difference_as_percent_of_the_mean_size": 2.0, "mean_absolute_difference_in_changes_between_members_as_percent_of_their_mean_size": null}, "HSE06 against r²SCAN": {"on_each_member's_sign": {"agree": 2, "disagree": 0}, "on_each_pair's_order": {"agree": 0, "disagree": 0, "too_close_to_tell": 1}, "mean_difference": 0.45, "mean_absolute_difference_as_percent_of_the_mean_size": 2.6, "mean_absolute_difference_in_changes_between_members_as_percent_of_their_mean_size": null}}}, {"quantity": "the mean over a film of the size of ⁷¹Ga's C_Q at a metal with a share of the trapped electrons at charge −1 (with two electrons trapped on metals), in MHz", "methods_and_checks": ["Plane-wave PAW DFT in VASP 6.6.1, with the potentials In_d, Ga_d_GW, Zn, O and H, at 450 eV, in a periodic amorphous cell of about 72 metal atoms, made self-consistent at the one k-point (¼, ¼, ¼). Each run begins with a rough one in PBEsol, which in a charged cell gives a BRMIX warning, as it starts from neutral atoms. Every run is a single point at a structure that r²SCAN relaxed in our DFT code, in a cell that a learned potential had quenched. A defect's structure is a minimum from a search about one site. It needn't be the lowest there, nor its charge the stable one. The cell has one defect for about 100 O, and a uniform background cancels any charge. Its O are matched to the perfect film's by the least movement, which also names any vacant site, and a distance from the defect is from the nearest of that site and its H. r²SCAN and LAK are meta-GGAs, and HSE06 is a screened hybrid. A quadrupole coupling, as NMR sees it, is C_Q = eQV_zz/h, where V_zz is the largest principal value in size of the electric field gradient at the nucleus, with the atoms at rest and no spin. η is that tensor's asymmetry, from 0 to 1, and near 1 the sign of C_Q means little. Q is 2.85783 for ²H, −25.58 for ¹⁷O, 772 for ¹¹⁵In, 107 for ⁷¹Ga and 122 for ⁶⁷Zn, in mb (Pyykkö, Mol. Phys. 116, 1328, 2018), the last good to 8%. The cores are frozen, so their polarisation is left out. The atoms described are any H, any hydroxyl's O, the nearest metal to any H on metal and, where electrons are trapped, the nearby metal or pair of metals whose spheres gain most s electrons in r²SCAN. Beside an H, those must also match the metals that hold the electrons in our DFT code. If that leaves no O or no metal, the most changed one is added, which is that within 4 Å whose 1s level the defect moves most, up or down. In, Ga and Zn count as bonded to O within 2.65, 2.35 and 2.5 Å, and to H within 2.45, 2.2 and 2.25, and H to O within 1.3. Against PySCF's r²SCAN with all electrons in 11 small molecules, the gradients at In, Ga and Zn were on average 10 to 12% too small with the usual potentials, and 2 to 4% with semicore ones, which free the next s and p shells. With either they were about 4% too small at O, and 3% too large at H. In four cells of amorphous InGaZnO₄, semicore potentials raised In's by 10%, Ga's by 9% and Zn's by 4%. No value here is corrected for that. In five defects' cells with the usual potentials, a cutoff of 600 eV or four k-points moved an element's in r²SCAN by under 1% on average. No larger cell was tried, and no second code has repeated a film. Against seven measured couplings of Zn, Ga and O in crystalline oxides and hydroxides, r²SCAN's median miss was 20%, which misses our bar of 15%, LAK's 20% and HSE06's 18%. r²SCAN's were 20 to 26% too small at three Ga, 43% at the one Zn, and up to 17% too large at three O. With semicore potentials, which we tried afterwards, its median miss was 18%. We found none at In or H, or in a film. Sites with no such form, which can be most of them, give no value. Two sites that lead to one form count once, and a quantity is over those that have it in all its methods. The methods share their atoms, so they can agree on a difference that is only the sample's scatter."], "members": [{"member": "In:Ga:Zn = 3:1:1, cooled at 10 K/ps", "note": "Over 14 values, with a standard error of about 1.9. In 9, the form is shallow in r²SCAN, and may ionise in a larger cell. In 11, the form lies over another that a wider search found at its site. In 14, the form is of a sort that in HSE06 is almost never as stable as charge +1, except in Ga-rich films with no In. In 3, the form leaves a lasting rearrangement of the film. In 1, the form relaxes to another structure in HSE06.", "r²SCAN": 18.8, "LAK": 19.7, "HSE06": 19.4}, {"member": "In:Ga:Zn = 3:2:1, cooled at 10 K/ps", "note": "Over 18 values, with a standard error of about 2.8. In 10, the form is shallow in r²SCAN, and may ionise in a larger cell. In 6, the form lies over another that a wider search found at its site. In 18, the form is of a sort that in HSE06 is almost never as stable as charge +1, except in Ga-rich films with no In. In 7, the form leaves a lasting rearrangement of the film.", "r²SCAN": 23.2, "LAK": 24.2, "HSE06": 24.1}], "agreement": {"margin": 3.9, "all methods": {"on_each_member's_sign": {"agree": 2, "disagree": 0}, "on_each_pair's_order": {"agree": 1, "disagree": 0}}, "LAK against r²SCAN": {"on_each_member's_sign": {"agree": 2, "disagree": 0}, "on_each_pair's_order": {"agree": 1, "disagree": 0}, "mean_difference": 0.95, "mean_absolute_difference_as_percent_of_the_mean_size": 4.5, "mean_absolute_difference_in_changes_between_members_as_percent_of_their_mean_size": 2.3}, "HSE06 against r²SCAN": {"on_each_member's_sign": {"agree": 2, "disagree": 0}, "on_each_pair's_order": {"agree": 1, "disagree": 0}, "mean_difference": 0.75, "mean_absolute_difference_as_percent_of_the_mean_size": 3.6, "mean_absolute_difference_in_changes_between_members_as_percent_of_their_mean_size": 6.8}}}, {"quantity": "the mean over a film of the size of ⁷¹Ga's C_Q at the nearest metal to an H on metal at charge +1, in MHz", "methods_and_checks": ["Plane-wave PAW DFT in VASP 6.6.1, with the potentials In_d, Ga_d_GW, Zn, O and H, at 450 eV, in a periodic amorphous cell of about 72 metal atoms, made self-consistent at the one k-point (¼, ¼, ¼). Each run begins with a rough one in PBEsol, which in a charged cell gives a BRMIX warning, as it starts from neutral atoms. Every run is a single point at a structure that r²SCAN relaxed in our DFT code, in a cell that a learned potential had quenched. A defect's structure is a minimum from a search about one site. It needn't be the lowest there, nor its charge the stable one. The cell has one defect for about 100 O, and a uniform background cancels any charge. Its O are matched to the perfect film's by the least movement, which also names any vacant site, and a distance from the defect is from the nearest of that site and its H. r²SCAN and LAK are meta-GGAs, and HSE06 is a screened hybrid. A quadrupole coupling, as NMR sees it, is C_Q = eQV_zz/h, where V_zz is the largest principal value in size of the electric field gradient at the nucleus, with the atoms at rest and no spin. η is that tensor's asymmetry, from 0 to 1, and near 1 the sign of C_Q means little. Q is 2.85783 for ²H, −25.58 for ¹⁷O, 772 for ¹¹⁵In, 107 for ⁷¹Ga and 122 for ⁶⁷Zn, in mb (Pyykkö, Mol. Phys. 116, 1328, 2018), the last good to 8%. The cores are frozen, so their polarisation is left out. The atoms described are any H, any hydroxyl's O, the nearest metal to any H on metal and, where electrons are trapped, the nearby metal or pair of metals whose spheres gain most s electrons in r²SCAN. Beside an H, those must also match the metals that hold the electrons in our DFT code. If that leaves no O or no metal, the most changed one is added, which is that within 4 Å whose 1s level the defect moves most, up or down. In, Ga and Zn count as bonded to O within 2.65, 2.35 and 2.5 Å, and to H within 2.45, 2.2 and 2.25, and H to O within 1.3. Against PySCF's r²SCAN with all electrons in 11 small molecules, the gradients at In, Ga and Zn were on average 10 to 12% too small with the usual potentials, and 2 to 4% with semicore ones, which free the next s and p shells. With either they were about 4% too small at O, and 3% too large at H. In four cells of amorphous InGaZnO₄, semicore potentials raised In's by 10%, Ga's by 9% and Zn's by 4%. No value here is corrected for that. In five defects' cells with the usual potentials, a cutoff of 600 eV or four k-points moved an element's in r²SCAN by under 1% on average. No larger cell was tried, and no second code has repeated a film. Against seven measured couplings of Zn, Ga and O in crystalline oxides and hydroxides, r²SCAN's median miss was 20%, which misses our bar of 15%, LAK's 20% and HSE06's 18%. r²SCAN's were 20 to 26% too small at three Ga, 43% at the one Zn, and up to 17% too large at three O. With semicore potentials, which we tried afterwards, its median miss was 18%. We found none at In or H, or in a film. Sites with no such form, which can be most of them, give no value. Two sites that lead to one form count once, and a quantity is over those that have it in all its methods. The methods share their atoms, so they can agree on a difference that is only the sample's scatter."], "members": [{"member": "In:Ga:Zn = 3:1:1, cooled at 10 K/ps", "note": "Over 8 values, with a standard error of about 2.9. In 1, the form leaves a lasting rearrangement of the film.", "r²SCAN": 17.1, "LAK": 17.2, "HSE06": 17.6}, {"member": "In:Ga:Zn = 3:2:1, cooled at 10 K/ps", "note": "Over 13 values, with a standard error of about 1.8. In 3, the form leaves a lasting rearrangement of the film. In 2, the form lies over another that a wider search found at its site.", "r²SCAN": 17.3, "LAK": 17.3, "HSE06": 17.9}], "agreement": {"margin": 4.1, "all methods": {"on_each_member's_sign": {"agree": 2, "disagree": 0}, "on_each_pair's_order": {"agree": 0, "disagree": 0, "too_close_to_tell": 1}}, "LAK against r²SCAN": {"on_each_member's_sign": {"agree": 2, "disagree": 0}, "on_each_pair's_order": {"agree": 0, "disagree": 0, "too_close_to_tell": 1}, "mean_difference": 0.05, "mean_absolute_difference_as_percent_of_the_mean_size": 0.3, "mean_absolute_difference_in_changes_between_members_as_percent_of_their_mean_size": null}, "HSE06 against r²SCAN": {"on_each_member's_sign": {"agree": 2, "disagree": 0}, "on_each_pair's_order": {"agree": 0, "disagree": 0, "too_close_to_tell": 1}, "mean_difference": 0.55, "mean_absolute_difference_as_percent_of_the_mean_size": 3.2, "mean_absolute_difference_in_changes_between_members_as_percent_of_their_mean_size": null}}}, {"quantity": "the mean over a film of the size of ⁷¹Ga's C_Q at the nearest metal to an H on metal at charge −1 (with two electrons trapped on metals), in MHz", "methods_and_checks": ["Plane-wave PAW DFT in VASP 6.6.1, with the potentials In_d, Ga_d_GW, Zn, O and H, at 450 eV, in a periodic amorphous cell of about 72 metal atoms, made self-consistent at the one k-point (¼, ¼, ¼). Each run begins with a rough one in PBEsol, which in a charged cell gives a BRMIX warning, as it starts from neutral atoms. Every run is a single point at a structure that r²SCAN relaxed in our DFT code, in a cell that a learned potential had quenched. A defect's structure is a minimum from a search about one site. It needn't be the lowest there, nor its charge the stable one. The cell has one defect for about 100 O, and a uniform background cancels any charge. Its O are matched to the perfect film's by the least movement, which also names any vacant site, and a distance from the defect is from the nearest of that site and its H. r²SCAN and LAK are meta-GGAs, and HSE06 is a screened hybrid. A quadrupole coupling, as NMR sees it, is C_Q = eQV_zz/h, where V_zz is the largest principal value in size of the electric field gradient at the nucleus, with the atoms at rest and no spin. η is that tensor's asymmetry, from 0 to 1, and near 1 the sign of C_Q means little. Q is 2.85783 for ²H, −25.58 for ¹⁷O, 772 for ¹¹⁵In, 107 for ⁷¹Ga and 122 for ⁶⁷Zn, in mb (Pyykkö, Mol. Phys. 116, 1328, 2018), the last good to 8%. The cores are frozen, so their polarisation is left out. The atoms described are any H, any hydroxyl's O, the nearest metal to any H on metal and, where electrons are trapped, the nearby metal or pair of metals whose spheres gain most s electrons in r²SCAN. Beside an H, those must also match the metals that hold the electrons in our DFT code. If that leaves no O or no metal, the most changed one is added, which is that within 4 Å whose 1s level the defect moves most, up or down. In, Ga and Zn count as bonded to O within 2.65, 2.35 and 2.5 Å, and to H within 2.45, 2.2 and 2.25, and H to O within 1.3. Against PySCF's r²SCAN with all electrons in 11 small molecules, the gradients at In, Ga and Zn were on average 10 to 12% too small with the usual potentials, and 2 to 4% with semicore ones, which free the next s and p shells. With either they were about 4% too small at O, and 3% too large at H. In four cells of amorphous InGaZnO₄, semicore potentials raised In's by 10%, Ga's by 9% and Zn's by 4%. No value here is corrected for that. In five defects' cells with the usual potentials, a cutoff of 600 eV or four k-points moved an element's in r²SCAN by under 1% on average. No larger cell was tried, and no second code has repeated a film. Against seven measured couplings of Zn, Ga and O in crystalline oxides and hydroxides, r²SCAN's median miss was 20%, which misses our bar of 15%, LAK's 20% and HSE06's 18%. r²SCAN's were 20 to 26% too small at three Ga, 43% at the one Zn, and up to 17% too large at three O. With semicore potentials, which we tried afterwards, its median miss was 18%. We found none at In or H, or in a film. Sites with no such form, which can be most of them, give no value. Two sites that lead to one form count once, and a quantity is over those that have it in all its methods. The methods share their atoms, so they can agree on a difference that is only the sample's scatter."], "members": [{"member": "In:Ga:Zn = 3:1:1, cooled at 10 K/ps", "note": "Over 5 values, with a standard error of about 2.3. In 3, the form is shallow in r²SCAN, and may ionise in a larger cell. In 5, the form is of a sort that in HSE06 is almost never as stable as charge +1, except in Ga-rich films with no In. In 1, the form leaves a lasting rearrangement of the film. In 4, the form lies over another that a wider search found at its site.", "r²SCAN": 17.6, "LAK": 17.6, "HSE06": 18.1}, {"member": "In:Ga:Zn = 3:2:1, cooled at 10 K/ps", "note": "Over 15 values, with a standard error of about 2.0. In 11, the form is shallow in r²SCAN, and may ionise in a larger cell. In 7, the form lies over another that a wider search found at its site. In 15, the form is of a sort that in HSE06 is almost never as stable as charge +1, except in Ga-rich films with no In. In 4, the form leaves a lasting rearrangement of the film.", "r²SCAN": 21.6, "LAK": 21.7, "HSE06": 22.3}], "agreement": {"margin": 3.2, "all methods": {"on_each_member's_sign": {"agree": 2, "disagree": 0}, "on_each_pair's_order": {"agree": 1, "disagree": 0}}, "LAK against r²SCAN": {"on_each_member's_sign": {"agree": 2, "disagree": 0}, "on_each_pair's_order": {"agree": 1, "disagree": 0}, "mean_difference": 0.05, "mean_absolute_difference_as_percent_of_the_mean_size": 0.3, "mean_absolute_difference_in_changes_between_members_as_percent_of_their_mean_size": 2.5}, "HSE06 against r²SCAN": {"on_each_member's_sign": {"agree": 2, "disagree": 0}, "on_each_pair's_order": {"agree": 1, "disagree": 0}, "mean_difference": 0.6, "mean_absolute_difference_as_percent_of_the_mean_size": 3.1, "mean_absolute_difference_in_changes_between_members_as_percent_of_their_mean_size": 5.0}}}]}